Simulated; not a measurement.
{"formula": "ScSeS", "space_group": "C2/m", "property": "orbital make-up of the electronic states", "method": {"name": "r²SCAN, with Löwdin's projections of the states", "program": "our DFT code", "known_error": "In our tests on 61 crystals, our DFT code and VASP agreed within 0.05 eV on a centre and 1 point on a share nine times in ten, but another choice of orbitals often changes a share by 10 to 60% of itself, and typically moves a centre by 0.1 eV, or by 0.3 for an early metal's d and 0.7 for a metal's p."}, "notes": ["Our DFT code projects the states on free atoms' orbitals, made orthogonal by Löwdin's method, and our own script averages over energy, so counts and shares are approximate.", "A shell's centre is the mean energy of the middle 80% of its filled states, over all its element's atoms, and its marks are the means around their 10% and 90% points. Its count includes its share of the bonds, so a formally empty shell has one too.", "Energies are from the valence-band top, and states are counted down to −17 eV. A shell may have gaps between its marks, so its centre is a mean and needn't be a level. Weight in a distant band can pull a mark far out, and the centre too.", "The shares of the highest filled and the lowest empty state are means over any states that are degenerate with them. Those within 0.3 eV can differ, since a flatter band nearby can outweigh that state.", "The rest of the states lies in shells that aren't named, such as most elements' outer s, or in no orbital, as between the atoms. Most metals' empty p shells aren't projected on, so their neighbours' counts and shares take in part of that weight.", "The d shell of Sc is wide enough to take in part of the neighbours' states, so its weight in the filled states can be too high.", "These states are calculated without spin–orbit coupling, which would split Se 4p."], "caution": "The crystal's structure or ground state is in some doubt; see the notes after the results.", "values": {"filled_shells": {"Sc 3d": {"electrons_per_atom": 1.6, "centre_eV": null, "lower_mark_eV": null, "upper_mark_eV": -1.2}, "Se 4p": {"electrons_per_atom": 4.4, "centre_eV": -2.81, "lower_mark_eV": -5.3, "upper_mark_eV": -0.7}, "S 3p": {"electrons_per_atom": 4.8, "centre_eV": -3.25, "lower_mark_eV": -4.8, "upper_mark_eV": -1.9}}, "shares_within_0.3_eV_of_the_valence_band_top_percent": {"Se 4p": 71, "Sc 3d": 13, "S 3p": 9, "the rest": 6}, "shares_within_0.3_eV_of_the_conduction_band_bottom_percent": {"Sc 3d": 74, "Se 4p": 14, "S 3p": 5, "the rest": 7}, "shares_of_the_highest_filled_state_percent": {"Se 4p": 69, "S 3p": 21, "Sc 3d": 9, "the rest": 1}, "shares_of_the_lowest_empty_state_percent": {"Sc 3d": 74, "Se 4p": 15, "S 3p": 4, "the rest": 7}}, "structure": {"cell": {"a": 13.991, "b": 3.818, "c": 5.153, "beta": 98.12}, "sites": [["Sc", "4i", 0.1779, 0, 0.222], ["Se", "4i", 0.4622, 0, 0.7792], ["S", "4i", 0.1944, 0, 0.729]], "relaxed_in": "r²SCAN", "starting_structure": "a calculated one from the Alexandria database"}, "ground_state": {"method": "r²SCAN", "program": "our DFT code", "energy_above_hull_meV_per_atom": 63, "magnetic_order": "none"}, "notes_on_the_results": {"notes": ["Part of Sc 3d lies far down, among the s bands, which pull its lower mark down to −9.6 eV, and can pull its centre too, which comes out at −3.37 eV, so neither is given as a value.", "The remaining notes are on the crystal's structure and ground state.", "In r²SCAN, a gap as narrow as this crystal's is often half the real one, or less."]}, "run_times": {"this_property": ["Our DFT code, r²SCAN single point with density of states (6 atoms, 384 k-points, 2,475-point k-mesh for the density of states): 29 s on 16 vCPUs (AMD EPYC)."]}}